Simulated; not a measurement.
{"formula": "ScZrPdAu", "space_group": "Pmm2", "property": "orbital make-up of the electronic states", "method": {"name": "r²SCAN, with Löwdin's projections of the states", "program": "our DFT code", "known_error": "In our tests on 61 crystals, our DFT code and VASP agreed within 0.05 eV on a centre and 1 point on a share nine times in ten, but another choice of orbitals often changes a share by 10 to 60% of itself, and typically moves a centre by 0.1 eV, or by 0.3 for an early metal's d and 0.7 for a metal's p."}, "notes": ["Our DFT code projects the states on free atoms' orbitals, made orthogonal by Löwdin's method, and our own script averages over energy, so counts and shares are approximate.", "A shell's centre is the mean energy of the middle 80% of its filled states, over all its element's atoms, and its marks are the means around their 10% and 90% points. Its count includes its share of the bonds, so a formally empty shell has one too.", "Energies are from the Fermi level, and states are counted down to −12 eV, or −17 for Sc 3d and Zr 4d. A shell may have gaps between its marks, so its centre is a mean and needn't be a level. Weight in a distant band can pull a mark far out, and the centre too.", "Densities of states are of both spins, and are converged to about 5%, except beside narrow peaks and in dips. Those at the Fermi level are averaged over about 0.1 eV, so beside a steep edge they take in its tail.", "The rest of the states lies in shells that aren't named, such as most elements' outer s, or in no orbital, as between the atoms. Most metals' empty p shells aren't projected on, so their neighbours' counts and shares take in part of that weight.", "The d shell of Sc is wide enough to take in part of the neighbours' states, so its weight in the filled states and at the Fermi level can be too high.", "These states are calculated without spin–orbit coupling, which would split Au 5d.", "The remaining notes are on the crystal's structure and ground state.", "r²SCAN can give a metal moments that are too large, or that the real one lacks, and can choose the wrong order."], "caution": "The crystal's structure or ground state is in some doubt; see the notes after the results.", "structure": {"cell": {"a": 3.281, "b": 6.533, "c": 7.053}, "sites": [["Sc", "2g", 0, 0.2387, 0], ["Zr", "2g", 0, 0.2708, 0.4837], ["Pd", "1c", 0.5, 0, 0.2624], ["Pd", "1d", 0.5, 0.5, 0.2047], ["Au", "1c", 0.5, 0, 0.7222], ["Au", "1d", 0.5, 0.5, 0.7763]], "relaxed_in": "r²SCAN", "starting_structure": "a calculated one from the Alexandria database"}, "values": {"filled_shells": {"Sc 3d": {"electrons_per_atom": 1.8, "centre_eV": -2.36, "lower_mark_eV": -5.5, "upper_mark_eV": -0.3}, "Zr 4d": {"electrons_per_atom": 3.1, "centre_eV": -2.15, "lower_mark_eV": -5.4, "upper_mark_eV": -0.3}, "Pd 4d": {"electrons_per_atom": 9.2, "centre_eV": -3.65, "lower_mark_eV": -4.6, "upper_mark_eV": -2.5}, "Au 5d": {"electrons_per_atom": 9.5, "centre_eV": -5.25, "lower_mark_eV": -6.0, "upper_mark_eV": -3.8}}, "states_at_the_fermi_level_per_eV_per_atom": 0.73, "mean_states_per_eV_per_atom_in_ranges_from_the_fermi_level": {"−1.5 to 0 eV": 0.64, "−0.3 to 0 eV": 0.71, "0 to 0.3 eV": 0.64, "0 to 1.5 eV": 0.95}, "shares_at_the_fermi_level_percent": {"Zr 4d": 38, "Sc 3d": 26, "Pd 4d": 7, "Au 5d": 3, "the rest": 25}, "states_at_the_fermi_level_per_eV_per_atom_of_its_element": {"Sc 3d": 0.77, "Zr 4d": 1.1, "Pd 4d": 0.21, "Au 5d": 0.1}}, "ground_state": {"method": "r²SCAN", "program": "our DFT code", "energy_above_hull_meV_per_atom": 54, "magnetic_order": "antiferromagnetic"}, "notes_on_the_results": {"notes": ["Within 1.5 eV of the Fermi level the density of states, per eV and atom and averaged over about 0.1 eV, is highest (1.37) at +0.95 eV. Within 1.5 eV of the Fermi level it is lowest (0.33) at the lower end of that range.", "The remaining notes are on the crystal's structure and ground state.", "The crystal's relaxation began in space group P4mm with 4 atoms in the primitive cell, and didn't keep that symmetry.", "The pattern of the opposed spins is in doubt, since the order that was lowest in rougher runs seems to lack a change of structure by which the ground state gained.", "Against the structure on which the magnetic orders were first compared, the lowest one's relaxation strains the crystal by up to 1.3% and shifts atoms by up to 0.27 Å."]}, "run_times": {"this_property": ["Our DFT code, r²SCAN single point with density of states (16 atoms, 176 k-points, 980-point k-mesh for the density of states, spin-polarised): 3.0 min on 16 vCPUs (AMD EPYC)."]}}